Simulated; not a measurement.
{"formula": "YScRuPt", "space_group": "P4mm", "property": "plasma frequency and Fermi velocity", "method": {"name": "r²SCAN", "program": "The DFT code and BoltzTraP2 26.3.1", "known_error": "In our tests on 28 metals, its plasma frequencies missed the measured ones by 13% in the median and were mostly too high, most of all in the magnets Fe and FeSn, at 1.7 and 2.6 times the measured."}, "notes": ["BoltzTraP2 interpolated the bands from 1575 irreducible k-points. The sums over the Fermi surface are at 300 K, without spin–orbit coupling. The plasma frequency is Drude's, unscreened. All electrons are taken to have one mean free path λ, which isn't calculated. Correlations that make electrons heavier are left out."], "values": {"plasma_frequency_eV": 3.96, "rms_fermi_velocity_1e5_m_per_s": 6.64, "resistivity_times_mean_free_path_1e-16_ohm_m2": 22.6, "lowest_plasma_frequency_eV": 3.27, "highest_plasma_frequency_eV": 5.05, "resistivity_times_mean_free_path_along_best_axis_1e-16_ohm_m2": 15.7, "resistivity_times_mean_free_path_along_worst_axis_1e-16_ohm_m2": 28.9}, "structure": {"cell": {"a": 3.359, "c": 6.578}, "sites": [["Y", "1a", 0, 0, 0], ["Sc", "1a", 0, 0, 0.4855], ["Ru", "1b", 0.5, 0.5, 0.2629], ["Pt", "1b", 0.5, 0.5, 0.7265]], "relaxed_in": "r²SCAN", "starting_structure": "a calculated one from the Alexandria database"}, "ground_state": {"method": "r²SCAN", "program": "dft", "energy_above_hull_meV_per_atom": 43, "magnetic_order": "none"}, "notes_on_the_results": {"notes": ["The plasma frequency is 3.27 eV in the ab plane and 5.05 along c, with a root mean square of 3.96. On their own k-mesh, these sums have 0.25 states per eV and atom at the Fermi level.", "The resistivity times λ is 28.9 × 10⁻¹⁶ Ω m² in the ab plane and 15.7 along c, with a harmonic mean of 22.6."]}, "run_times": {"this_property": ["r²SCAN single point with band energies, 6 runs (4 atoms, 576 k-points): from 11 s (bands at 105 k-points) to 23 s (bands at 320 k-points) on 4 vCPUs (AMD EPYC), summing to 1.9 min.", "r²SCAN single point with band energies (4 atoms, 576 k-points, bands at 1,575 k-points): 13 s on 16 vCPUs (AMD EPYC).", "BoltzTraP2, band interpolation and Boltzmann transport, 4 runs (4 atoms, 4 bands): from 7 s (605 irreducible k-points) to 20 s (1,575 irreducible k-points) on 4 vCPUs (AMD EPYC), summing to 44 s.", "Together these used 14 vCPU-minutes."]}}